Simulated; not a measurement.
{"formula": "LaCeH2Cl4", "space_group": "P-6m2", "property": "effective masses", "method": {"name": "r²SCAN+rVV10 without spin–orbit coupling or phonons, as the bare bands' conductivity masses, averaged over each edge's carriers at 300 K", "program": "The DFT code and BoltzTraP2 26.3.1"}, "notes": ["A carrier's mass is the harmonic mean over directions.", "The distance to the next band is the least at one k-point, among the states within 0.1 eV of the edge.", "The masses are averaged over magnetic domains.", "The moments are held in their order, which a real crystal may have lost at 300 K. Another order, even of nearly the same energy, can halve or double a heavy mass.", "Values are capped at 50 mₑ. A heavier mass is only rough, and the interpolation's noise can make it far too light.", "The magnetic cell is 4 times as large as the crystal's primitive cell. That folds the bands, so the next band can be the same one, brought from another wavevector.", "The remaining notes are on the crystal's structure and ground state.", "r²SCAN leaves the 4f electron of trivalent Ce at the Fermi level, which can make an insulator a metal. A partly filled 4f shell has several states in r²SCAN, and a calculation can end in one that is up to 0.1 eV per atom above the lowest.", "r²SCAN+rVV10 can choose the wrong magnetic order, or give one to a crystal that really has none."], "caution": "Some of these results are doubtful; see the notes after them.", "values": {"electron_mass_mₑ": "over 50", "electron_masses_by_direction_mₑ": {"in the ab plane": "over 50", "along c": "over 50"}, "electron_density_of_states_mass_mₑ": 23, "effective_density_of_conduction_states_at_300_K_per_cm3": 2.8e+21, "distance_to_the_next_conduction_band_of_its_spin_eV": 0.0, "hole_mass_mₑ": "over 50", "hole_masses_by_direction_mₑ": {"in the ab plane": "over 50", "along c": "over 50"}, "hole_density_of_states_mass_mₑ": 21, "effective_density_of_valence_states_at_300_K_per_cm3": 2.4e+21, "distance_to_the_next_valence_band_of_its_spin_eV": 0.0}, "structure": {"cell": {"a": 4.001, "c": 12.846}, "sites": [["La", "1a", 0, 0, 0], ["Ce", "1b", 0, 0, 0.5], ["H", "1c", "1/3", "2/3", 0], ["H", "1f", "2/3", "1/3", 0.5], ["Cl", "2h", "1/3", "2/3", 0.3631], ["Cl", "2i", "2/3", "1/3", 0.1393]], "relaxed_in": "r²SCAN+rVV10", "starting_structure": "a calculated one from the Open Quantum Materials Database"}, "ground_state": {"method": "r²SCAN+rVV10", "program": "dft", "energy_above_hull_meV_per_atom": 1, "magnetic_order": "antiferromagnetic", "kind_of_order_is_decided_in_this_method": false}, "notes_on_the_results": {"notes": ["Electrons: 92 mₑ in the ab plane and over 100000 along c, with a harmonic mean of 140. Their density-of-states mass, with all bands and valleys, is 23.2 mₑ. At the edge's own wavevector, the next band of its spin lies 0.05 eV higher. Among the states within 0.1 eV of the edge, that vertical distance falls to zero.", "Holes: 150 mₑ in the ab plane and over 100000 along c, with a harmonic mean of 220. Their density-of-states mass, with all bands and valleys, is 21.0 mₑ. At the edge's own wavevector, the next band of its spin lies 0.04 eV lower. Among the states within 0.1 eV of the edge, that vertical distance falls to zero.", "The gap of these bands, 0.96 eV, is well under HSE06's, 4.34, so their edges may be other states than the real ones, or have other shapes.", "The conduction band may be cerium's 4f, which r²SCAN misplaces.", "The interpolation failed our checks on a uniform k-mesh of 80 points, so these masses are from one of 224, with any finer points near the band edges.", "The remaining notes are on the crystal's structure and ground state.", "The magnetic order is undecided, since the states that were compared may fill their orbitals differently.", "Beside the open 4f shell of trivalent Ce, the gap in r²SCAN+rVV10 usually opens at the 4f levels, and one of this size was typically a third of HSE06's in our tests."], "on_the_method": {"known_error": "We have no test on magnets or on bands as narrow as its electrons' and holes', whose masses depend strongly on the functional, and whose real carriers often hop as small polarons."}}, "run_times": {"this_property": ["r²SCAN+rVV10 single point with band energies, 10 runs (32 atoms, 144 k-points, spin-polarised): from 2.0 min (bands at 21 k-points) to 13 min (bands at 320 k-points) on 16 vCPUs, summing to 62 min.", "BoltzTraP2, band interpolation and Boltzmann transport, 2 runs (32 atoms, 16 bands): 4 s (21 irreducible k-points) and 5 s (88 irreducible k-points) on 4 vCPUs (Intel Xeon).", "Together these used 16 vCPU-hours."]}}